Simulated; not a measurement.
{"what": "Decomposition of RuO3 in the gas", "formula": "RuO3", "about": "The first step by which one uncharged molecule falls into two, in the gas, which competes with atomic layer deposition. Routes of several steps, chains of radicals, reactions between molecules and those on surfaces weren't searched, and any of them can be far faster. The molecule is a precursor, a co-reactant or a possible by-product of a cycle that deposits a conductor, and may never have been made. Formulas show which atoms are joined, and no multiple bonds.", "method": {"program": "The DFT code, in Gaussian basis sets, with all electrons and scalar relativity (X2C), but for the values that are marked as in plane waves.", "search": "The learned potential OrbMol-v2 searched each species' shapes, conformers and spins. It also ranked the breaking of every bond outside a ring, and the usual eliminations, in which an atom or group moves through a ring of up to six to another that then leaves. It sought the saddles of up to six with low products. DFT followed the loss of each ligand from a metal, and what the potential found likeliest of the rest. Retro-ene steps, those that break two bonds of a ring, and most within one alkyl group weren't searched.", "structures": "The lowest few forms of each low spin, and the saddles, were relaxed in PBE0-D3(BJ), which also gave the harmonic vibrations. That used x2c-TZVPPall on C and H, and the energies' basis on other atoms.", "energies": "Single points on those structures, each with a search for lower electronic states, in x2c-TZVPPall (quadruple zeta from K on) with added diffuse functions, and with no counterpoise correction. Open shells are unrestricted, and so is a singlet where that lowers it. Each species has the spin that is lowest in ωB97M-V, which is the main method, and a saddle has the molecule's. ωB97M(2) is a double hybrid, which can fail badly for a partly filled d shell.", "CCSD(T)": "On restricted Hartree–Fock orbitals, in x2c-TZVPPall, plus MP2's change on going to x2c-QZVPPall with added diffuse functions. Hf to Hg instead have cc-pwCVTZ-PP and cc-pwCVQZ-PP, with core potentials. The valence is correlated, with any shells just under it. It isn't extrapolated to a complete basis.", "plane_waves": "Four functionals that are used on metals' surfaces are shown for comparison, and enter no rate. They are PAW single points on the same structures and spins, with 10 Å or more between periodic images, and cutoffs centred on 510 or 570 eV. RPBE has no dispersion, and optB88-vdW is close kin to rev-vdW-DF2, so their agreement shows little.", "thermal_terms": "An ideal gas of rigid rotors with unscaled harmonic vibrations, in one conformer. The entropy of modes under about 100 cm⁻¹ is damped by Grimme's formula. All the methods share these terms, and the spin–orbit shift.", "charges_and_bond_orders": "Intrinsic charges come from the DFT code's own form of intrinsic atomic orbitals, and bond orders are Wiberg–Mayer indices in similar orbitals.", "rates": "A channel with a saddle has transition-state theory's rate, with no tunnelling. One without is a rough ceiling, as no path was calculated: the equilibrium constant, times the rate at which its products would rejoin at every collision of hard spheres 5 Å across. That ceiling and kT/h cap every channel. A barrier to rejoining, a change of spin or the need to line up can make the real rate lower by powers of ten. Each is then slowed to 100 Pa of N2 by Lindemann and Hinshelwood's formula, with strong collisions and harmonic states. They're forward rates alone, and an error of 10 kJ/mol changes one 8-fold at 300 °C. The shared entropies' error can be tenfold too, and isn't in the spread."}, "check_against_measurements": "On 30 measured transition metals' bond enthalpies (nearly all to F, Cl or methyl, and none of them to Zr or Hf), ωB97M-V is off by a mean of 18 kJ/mol (4.8%), and passes the marks that were set beforehand. A check on 9 measured activation energies (of β-hydride elimination from alkyls of B, Al and Ga, and of the decay of SiH4, Si2H6 and GeH4) missed its marks, as only 5 gave a saddle in PBE0. With ωB97M-V added for such saddles, 9 of the same cases give one, and ωB97M-V is off by a mean of 10 kJ/mol (6.3%), and most on Si2H6, whose saddle lies under its products. Its changes between like molecules are 83% off, and too few are clear for a verdict. Those had too few cases like this molecule's fastest channel to check it. Against 5 measured rates of silanes' and aluminium alkyls' eliminations at high pressure, the rates were off by a mean factor of 18.1 in ωB97M-V, 19.8 in PBE0-D3(BJ) and 86.0 in r²SCAN-D4. As free-energy barriers, in ωB97M-V, 8 differences between them of over 0.2 eV (0.68 on average) were 29% off, and 100% had the right sign. So ωB97M-V missed our pass mark (tenfold, with differences under 50% off and 85% right in sign). No transition metal's rate was checked, nor the slowing at low pressure.", "searched": {"starts_of_the_molecule": 26, "channels_ranked_by_the_learned_potential": 2, "saddles_sought": 1, "saddles_that_it_found": 1}, "doubts": ["RuO has a degenerate ground state, whose spin–orbit lowering (about 12 kJ/mol to first order) is treated only roughly, and may be off by half or more. Every method shares that error.", "Some of these results are doubtful; see the notes after them."], "channels": [{"reaction": "RuO3 → RuO2 + O", "how": "a ligand leaves the metal", "products_less_the_molecule": {"enthalpy_at_298_K_kJ_per_mol": {"ωB97M-V": 377.0, "PBE0-D3(BJ)": 404.9, "r²SCAN-D4": 480.6, "ωB97M(2)": 447.0, "CCSD(T)": 438.5}, "agreement": "They agree on its sign, and span 104 kJ/mol, or 27% of ωB97M-V's.", "the_same_in_plane_waves": {"rev-vdW-DF2": 520.1, "r²SCAN+rVV10": 486.7, "optB88-vdW": 508.6, "RPBE": 473.8}, "spin–orbit_shift_within_those_kJ_per_mol (self-consistent two-component PBE0's)": -1.8, "PBE0-D3(BJ)_entropy_at_298_K_and_1_bar_J_per_mol_K": 140}, "spin": "Reaching the products' lowest spins needs a change of spin, whose crossing wasn't calculated.", "ceiling_on_the_forward_rate_at_300_°C": {"log10_per_s_in_100_Pa_of_N2": {"ωB97M-V": -21.3, "PBE0-D3(BJ)": -23.7, "r²SCAN-D4": -30.2, "ωB97M(2)": -27.3, "CCSD(T)": -26.6}, "in_ωB97M-V": {"at_high_pressure": {"log10_per_s": -17.0, "Arrhenius_energy_kJ_per_mol": 377, "log10_of_the_prefactor_per_s": 17.3}, "log10_of_the_share_of_10_Pa_of_this_reactant_that_this_step_alone_would_split_at_equilibrium": -11.5}}}, {"reaction": "RuO3 → RuO + O2", "how": "O and O join and leave the same Ru", "products_less_the_molecule": {"enthalpy_at_298_K_kJ_per_mol": {"ωB97M-V": 385.6, "PBE0-D3(BJ)": 381.7, "r²SCAN-D4": 464.8, "ωB97M(2)": 513.9, "CCSD(T)": 487.5}, "agreement": "They agree on its sign, and span 132 kJ/mol, or 34% of ωB97M-V's.", "the_same_in_plane_waves": {"rev-vdW-DF2": 540.0, "r²SCAN+rVV10": 468.0, "optB88-vdW": 534.3, "RPBE": 479.2}, "spin–orbit_shift_within_those_kJ_per_mol (self-consistent two-component PBE0's)": -0.7, "PBE0-D3(BJ)_entropy_at_298_K_and_1_bar_J_per_mol_K": 156}, "spin": "Reaching the products' lowest spins needs a change of spin, whose crossing wasn't calculated.", "saddle": {"notes": "It's the lowest of 16 tries with the learned potential, refined in PBE0-D3(BJ). It was followed downhill to both sides in PBE0-D3(BJ). In ωB97M-V's enthalpy it lies below the separate products.", "over_the_molecule": {"enthalpy_at_298_K_kJ_per_mol": {"ωB97M-V": 283.7, "PBE0-D3(BJ)": 287.9, "r²SCAN-D4": 311.6, "ωB97M(2)": 346.3, "CCSD(T)": 336.0}, "agreement": "They agree on its sign, and span 63 kJ/mol, or 22% of ωB97M-V's.", "the_same_in_plane_waves": {"rev-vdW-DF2": 320.3, "r²SCAN+rVV10": 313.3, "optB88-vdW": 314.4, "RPBE": 306.3}, "spin–orbit_shift_within_those_kJ_per_mol (self-consistent two-component PBE0's)": 0.6, "PBE0-D3(BJ)_entropy_at_298_K_and_1_bar_J_per_mol_K": 16}, "in_PBE0-D3(BJ)": {"imaginary_wavenumber_cm⁻¹": 555, "breaking": [{"bond": "Ru–O", "length_Å": 1.843, "PBE0_order": 0.92}, {"bond": "Ru–O", "length_Å": 1.836, "PBE0_order": 0.93}], "forming": [{"bond": "O–O", "length_Å": 1.861, "PBE0_order": 0.69}], "atoms_Å": "Ru 0.000 0.000 0.000; O -0.214 1.433 1.127; O -0.500 -0.862 -1.276; O 1.201 0.250 1.377"}}, "ceiling_on_the_forward_rate_at_300_°C": {"log10_per_s_in_100_Pa_of_N2": {"ωB97M-V": -22.0, "PBE0-D3(BJ)": -21.7, "r²SCAN-D4": -28.9, "ωB97M(2)": -33.1, "CCSD(T)": -30.8}, "in_ωB97M-V": {"at_high_pressure": {"log10_per_s": -17.0, "Arrhenius_energy_kJ_per_mol": 385, "log10_of_the_prefactor_per_s": 18.1}, "log10_of_the_share_of_10_Pa_of_this_reactant_that_this_step_alone_would_split_at_equilibrium": -11.4}}}], "these_channels_together": {"conditions": "10 Pa of the vapour in 100 Pa of N2. In ωB97M-V at 300 °C the fastest is RuO3 → RuO2 + O, which has only a ceiling. It's for single molecules, with no oligomer counted.", "fastest_of_them_at_300_°C": {"ωB97M-V": "RuO3 → RuO2 + O", "PBE0-D3(BJ)": "RuO3 → RuO + O2", "r²SCAN-D4": "RuO3 → RuO + O2", "ωB97M(2)": "RuO3 → RuO2 + O", "CCSD(T)": "RuO3 → RuO2 + O"}, "log10_of_the_ceiling_on_the_forward_rate_per_s": {"100 °C": {"ωB97M-V": -39.1, "PBE0-D3(BJ)": -39.8, "r²SCAN-D4": -51.0, "ωB97M(2)": -48.6, "CCSD(T)": -47.5}, "200 °C": {"ωB97M-V": -28.2, "PBE0-D3(BJ)": -28.8, "r²SCAN-D4": -37.6, "ωB97M(2)": -35.7, "CCSD(T)": -34.8}, "300 °C": {"ωB97M-V": -21.2, "PBE0-D3(BJ)": -21.7, "r²SCAN-D4": -28.9, "ωB97M(2)": -27.3, "CCSD(T)": -26.6}, "400 °C": {"ωB97M-V": -16.3, "PBE0-D3(BJ)": -16.8, "r²SCAN-D4": -22.8, "ωB97M(2)": -21.5, "CCSD(T)": -20.9}}, "spread_across_methods_in_powers_of_ten": {"100 °C": 11.9, "200 °C": 9.3, "300 °C": 7.6, "400 °C": 6.5}, "°C_at_which_the_ceiling_on_the_forward_rate_reaches_0.01_per_s": {"ωB97M-V": "over 800", "PBE0-D3(BJ)": "over 800", "r²SCAN-D4": "over 800", "ωB97M(2)": "over 800", "CCSD(T)": "over 800"}, "°C_at_which_RuO3 → RuO2 + O_alone_would_split_1%_of_10_Pa_of_its_reactant_at_equilibrium": {"ωB97M-V": "over 800", "PBE0-D3(BJ)": "over 800", "r²SCAN-D4": "over 800", "ωB97M(2)": "over 800", "CCSD(T)": "over 800"}}, "species": [{"species": "RuO3", "spin_in_ωB97M-V": "singlet", "spins_relaxed_in_DFT": ["singlet", "triplet"], "in_PBE0-D3(BJ)": {"ligands": [{"ligand": "O", "count": 3, "distances_Å": {"Ru–O": [1.664]}, "summed_bond_order": 1.56, "intrinsic_charge_e": -0.51}], "centre's_charge_e": {"intrinsic": 1.52, "Bader": 1.92}, "dipole_moment_D": 0.0, "highest_filled_level_eV": -8.79, "orbital_gap_eV": 3.82, "zero_point_energy_kJ_per_mol": 22.3, "entropy_at_298_K_J_per_mol_K": 286, "atoms_Å": "Ru 0.000 0.000 0.000; O -0.814 1.382 0.442; O -0.575 -0.941 -1.246; O 1.388 -0.441 0.804"}}, {"species": "RuO2", "spin_in_ωB97M-V": "singlet", "spins_relaxed_in_DFT": ["singlet", "triplet", "quintet"], "other_low_spins'_electronic_energies_over_it_kJ_per_mol": {"triplet": {"ωB97M-V": 63.1, "PBE0-D3(BJ)": 38.4, "r²SCAN-D4": 14.4, "ωB97M(2)": 51.3}}, "in_PBE0-D3(BJ)": {"ligands": [{"ligand": "O", "count": 2, "distances_Å": {"Ru–O": [1.661]}, "summed_bond_order": 1.64, "intrinsic_charge_e": -0.6}], "centre's_charge_e": {"intrinsic": 1.21, "Bader": 1.55}, "atoms_Å": "Ru 0.000 0.000 0.000; O 1.014 0.864 0.993; O -1.330 -0.145 -0.984"}}, {"species": "O", "spin_in_ωB97M-V": "triplet", "other_low_spins'_electronic_energies_over_it_kJ_per_mol": {"broken-symmetry singlet": {"ωB97M-V": 85.8, "PBE0-D3(BJ)": 72.3, "r²SCAN-D4": 61.5, "ωB97M(2)": 87.5}}}, {"species": "RuO", "spin_in_ωB97M-V": "quintet", "spins_relaxed_in_DFT": ["singlet", "triplet", "quintet", "septet"], "other_low_spins'_electronic_energies_over_it_kJ_per_mol": {"broken-symmetry triplet": {"ωB97M-V": 35.8, "PBE0-D3(BJ)": 54.4, "r²SCAN-D4": 56.5, "ωB97M(2)": 47.9}, "broken-symmetry singlet": {"ωB97M-V": 59.4, "PBE0-D3(BJ)": 76.8, "r²SCAN-D4": 76.0, "ωB97M(2)": 68.1}}, "in_PBE0-D3(BJ)": {"ligands": [{"ligand": "O", "count": 1, "distances_Å": {"Ru–O": [1.693]}, "summed_bond_order": 1.92, "intrinsic_charge_e": -0.6}], "centre's_charge_e": {"intrinsic": 0.6, "Bader": 0.71}, "atoms_Å": "Ru 0.000 0.000 0.000; O 0.516 0.983 1.278"}}, {"species": "O2", "spin_in_ωB97M-V": "triplet", "in_PBE0-D3(BJ)": {"bond_lengths_Å": {"O–O": [1.19]}, "atoms_Å": "O 0.000 0.000 0.000; O -1.180 0.009 -0.171"}}], "relaxed_again_in_plane_waves": {"method": "From the same search, relaxed in rev-vdW-DF2 with the spin held, and with vibrations by finite differences. Its entropy is harmonic, at 1 bar, with softer modes raised to 50 cm⁻¹.", "species": [{"species": "RuO3", "in_rev-vdW-DF2": {"spin": "singlet", "entropy_at_298_K_J_per_mol_K": 294, "wavenumbers_cm⁻¹_(imaginary_as_negative)": "-10 298 298 941 942 942"}, "other_low_spins'_electronic_energies_over_it_kJ_per_mol": {"triplet": {"rev-vdW-DF2": 67.3, "r²SCAN+rVV10": 48.7, "optB88-vdW": 66.2, "RPBE": 56.0}}}]}, "notes_on_the_results": {"doubts": ["The fastest channel, RuO3 → RuO2 + O, needs a change of spin, so its real rate may be lower by many powers of ten.", "ωB97M-V's energy of RuO3 → RuO2 + O is 62 kJ/mol below CCSD(T)'s 445 (both electronic), so the main value is unsure.", "ωB97M-V's energy of RuO3 → RuO + O2 is 102 kJ/mol below CCSD(T)'s 491 (both electronic), so the main value is unsure.", "The energy of RuO3 → RuO + O2 by ωB97M(2) lies 49 kJ/mol outside the other functionals' 385 to 468 (all electronic). Either side may be wrong.", "ωB97M-V's barrier of RuO3 → RuO + O2 is 52 kJ/mol below CCSD(T)'s 343 (both electronic), so the main value is unsure.", "In ωB97M-V, the saddle of RuO3 → RuO + O2 is a mixture of spins (⟨S²⟩ is 0.70, against 0.00 for a pure singlet), and its energy isn't corrected for that.", "The DFT code warned of the saddle of RuO3 → RuO + O2 in r²SCAN-D4 (changed spin), so that method's value is less sure.", "The DFT code warned of RuO2 in r²SCAN-D4 (unstable start), so that method's value is less sure.", "CCSD(T) is unsure for RuO, whose T1 diagnostic is 0.042.", "The DFT code warned of O2 in CCSD(T) (reference not lowest), so that method's value is less sure."]}, "run_times": ["search over shapes, conformers and spins, with the learned potential OrbMol-v2, 4 runs (2 to 4 atoms): 10 to 17 s each on 4 vCPUs (AMD EPYC, Intel Xeon).", "rev-vdW-DF2 relaxations and vibrations in plane waves, in the DFT code (4 atoms): 2,337 s on 8 vCPUs (AMD EPYC).", "single points in four functionals in plane waves, in the DFT code, 10 runs (1 to 4 atoms): 53 to 637 s each on 8 vCPUs (AMD EPYC, Intel Xeon).", "PBE0-D3(BJ) relaxations and vibrations, in the DFT code, 5 runs (1 to 4 atoms): 7 to 1,254 s each on 4 vCPUs (AMD EPYC).", "single points in four functionals, with PBE0's charges and bond orders, in the DFT code, 10 runs (1 to 4 atoms): 4 to 190 s each on 4 vCPUs (AMD EPYC).", "survey of the ways to fall apart, with the learned potential OrbMol-v2 (4 atoms): 28 s on 4 vCPUs (AMD EPYC).", "PBE0 single points without and with spin–orbit coupling, in the DFT code, 6 runs (1 to 4 atoms): 4 to 107 s each on 4 vCPUs (AMD EPYC).", "CCSD(T) in a triple-zeta basis, and MP2 in a quadruple-zeta one, in the DFT code, 2 runs (4 atoms): 51 to 78 s each on 8 vCPUs (AMD EPYC).", "CCSD(T) in a triple-zeta basis, and MP2 in a quadruple-zeta one, in the DFT code, 5 runs (1 to 3 atoms): 3 to 39 s each on 4 vCPUs (AMD EPYC, Intel Xeon).", "search for a saddle point, with the learned potential OrbMol-v2 (4 atoms): 55 s on 4 vCPUs (AMD EPYC).", "PBE0-D3(BJ) saddle search and vibrations, in the DFT code (4 atoms): 705 s on 4 vCPUs (AMD EPYC)."]}